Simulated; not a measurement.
{"formula": "Cu2Al2TeS3", "space_group": "C2", "property": "spin–orbit splittings at the band edges", "method": {"name": "r²SCAN with spin–orbit coupling", "program": "dft", "known_error": "In our tests on 11 semiconductors with no atom heavier than tellurium, r²SCAN's split-off energies were typically 5% under the measured ones (in Carrier and Wei, arXiv:cond-mat/0403409), while its gaps are usually too narrow, and its spin splittings have had only one test against measurement (Sakano et al., arXiv:1205.3005)."}, "notes": ["The bands, and so the gap, were made self-consistent with spin–orbit coupling, with no atom moved.", "The remaining notes are on the crystal's structure and ground state.", "r²SCAN puts Cu's and Ag's filled d levels too high, so such a compound's gap is typically 0.6 to 1.1 eV too narrow, and can close."], "values": {"r²SCAN_gap_without_the_coupling_eV": 1.62, "r²SCAN_gap_with_the_coupling_eV": 1.6, "valence_top_at": "Γ", "conduction_bottom_at": "Γ", "valence_spin_splitting_meV": 3, "valence_spin_splitting_coefficient_α_eV_Å": 0.13, "conduction_spin_splitting_meV": 0, "conduction_spin_splitting_coefficient_α_eV_Å": 0.06}, "structure": {"cell": {"a": 12.077, "b": 5.477, "c": 5.485, "beta": 116.09}, "sites": [["Cu", "4c", 0.1373, 0, 0.861], ["Al", "4c", 0.1322, 0.5438, 0.4005], ["Te", "2a", 0, 0.2655, 0], ["S", "2b", 0, 0.7721, 0.5], ["S", "4c", 0.2501, 0.2784, 0.7402]], "relaxed_in": "r²SCAN", "starting_structure": "a calculated one from the Open Quantum Materials Database"}, "ground_state": {"method": "r²SCAN", "program": "dft", "energy_above_hull_meV_per_atom": 46, "magnetic_order": "none"}, "notes_on_the_results": {"notes": ["Without the coupling, the valence edge at Γ has three levels within 280 meV. With it, the second pair of levels there lies 121 meV lower than the first, and the third 296 meV lower. The closest fit to one threefold level has a split-off energy of 88 meV. That doesn't count as a value, since unrelated levels can fit an energy so far under their spread by chance.", "Without the coupling, the conduction edge isn't a threefold level that lies clear of the other bands, so it gets no split-off energy.", "Spins at the valence edge: the band's two branches lie 2.6 meV apart. The edge lies 0.012 Å⁻¹ from Γ, where time reversal makes them meet, and under 1 meV higher than the band there. Near Γ they part by 2αk, with a linear coefficient α of 0.13 eV Å roughly across [1 0 −1] and next to nothing along it. The spins mix Rashba's pattern with a radial one. Their component along any one axis makes up at most 61% of their squared length, with each direction of k weighted by its splitting squared.", "Spins at the conduction edge: the band's two branches lie within 1 meV of each other. Near Γ they part by 2αk, with a linear coefficient α of 0.06 eV Å roughly along [1 0 3] and next to nothing across it. The spins mix Rashba's pattern with Dresselhaus's. Their component along any one axis makes up at most 86% of their squared length, with each direction of k weighted by its splitting squared."]}, "run_times": {"this_property": ["r²SCAN+SOC single point with band energies (8 atoms, 60 k-points, with a search for the band edges): 55 s on 16 vCPUs (AMD EPYC)."]}}